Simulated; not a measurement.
{"formula": "Mg2VN3", "space_group": "C2/c", "property": "refractive index and optical absorption", "method": {"name": "r²SCAN by independent particles, moved to HSE06's gap, without excitons, local fields, phonons or spin–orbit coupling", "program": "dft", "known_error": "In our tests on 54 crystals with direct gaps over 1.2 eV, it missed the refractive index measured below the gap by 3% on average, while Abbe numbers were about a quarter too high, and absorption near the edge was often only half the measured."}, "notes": ["The onsets share the error of HSE06's gap. In our tests on 150 semiconductors to which it gave 1 to 4 eV, HSE06 missed the measured gap by 0.3 eV on average, and was up to about 1 eV too narrow in ionic ones."], "caution": "The crystal's structure or ground state is in some doubt; see the notes after the results.", "structure": {"cell": {"a": 9.304, "b": 5.967, "c": 5.461, "beta": 118.22}, "sites": [["Mg", "8f", 0.1669, 0.0834, 0.0819], ["V", "4e", 0, 0.4157, 0.25], ["N", "4e", 0, 0.117, 0.25], ["N", "8f", 0.1505, 0.4347, 0.0602]], "relaxed_in": "r²SCAN", "starting_structure": "a guess, made by putting other elements into another crystal's structure, and relaxing or resizing it with learned potentials"}, "values": {"refractive_index_at_long_wavelengths": 2.71, "electronic_permittivity": 7.39, "refractive_index_at_589_nm": 3.21, "refractive_index_at_589_nm_by_polarisation": {"perpendicular to the bc plane": 2.77, "along b": 2.98, "along c": 3.84}, "birefringence_at_long_wavelengths": 0.429, "birefringence_at_589_nm": 1.077, "abbe_number": null, "onset_of_direct_absorption_at_1_per_μm_eV": 1.81, "onset_above_band_gap_eV": 0.42, "onset_of_direct_absorption_at_10_per_μm_eV": 2.32, "direct_absorption_at_589_nm_per_μm": 5.6, "efficiency_of_an_ideal_solar_cell_0.5_μm_thick_by_direct_absorption_percent": 19.1}, "ground_state": {"method": "r²SCAN", "program": "dft", "energy_above_hull_meV_per_atom": 21, "magnetic_order": "none"}, "notes_on_the_results": {"notes": ["Every transition is moved up by 0.74 eV, which makes the least direct gap 1.79 eV, as in HSE06. The band gap in HSE06 is 1.39 eV, and without phonons nothing is absorbed between the two.", "The transition across r²SCAN's least direct gap, at Γ, is weak: its Kane energy 2|p|²/m is 0.72 eV, as a mean over polarisations. No transition at that point up to 3.0 eV higher has a mean Kane energy of 1 eV.", "Some polarisation reaches 1 per μm at 1.79 eV, and at 2.40 eV all of them do, a spread of 0.61 eV. The first polarisation lies nearly perpendicular to the ab plane and the last at 16° from a, 69° apart.", "Up to 9 eV, the mean ε₂, smoothed by 0.1 eV, has peaks of 6.7 at 3.4 eV and 9.8 at 5.9 eV.", "Light of 589 nm lies above the direct gap, so the index there is the real part of a complex one, which we haven't tested and which can change fast with the wavelength. The mean index doesn't rise from 656 nm to 486, where it is 3.17 and 3.13, so it has no Abbe number.", "The mean indices, the absorption, its onsets and the efficiency are from n and k averaged over the three principal polarisations, whose permittivities are the eigenvalues of the complex tensor. The electronic permittivity is the mean of those eigenvalues in the static limit, and so needn't be the mean index squared. At 589 nm the three polarisations have indices of 2.86, 2.98 and 3.78, and coefficients 4πk/λ of 2.9, 0.26 and 14 per μm. The principal polarisations aren't all linear here, so their indices differ from those of linear ones, which give the birefringence. The onsets that are given for single polarisations are for linear ones, which needn't be these. Where the polarisations differ much, a real film or powder can be far from their mean, depending on its grains' size and orientation.", "Sunlight (AM1.5G) offers 33.3 mA/cm² above the band gap of 1.39 eV, of which a film 500 nm thick on a mirror, with no reflection at its front, absorbs 19.3 by direct transitions. With only the radiative loss of a perfect absorber with that gap, a film's efficiency would be 19.1%. With so indirect a gap a real film also absorbs with a phonon's help, as silicon does, and could be far more efficient.", "The remaining notes are on the crystal's structure and ground state.", "The crystal lies 21 meV per atom above another structure of this formula, one from the Materials Project in space group Cmc2_1.", "At its size, the gap in r²SCAN is typically 20 to 40% too narrow, by our tests, and can be under half the real one."]}, "run_times": {"this_property": ["HSE06 single point with band energies (12 atoms, 5×5×5 k-mesh, bands at 4 k-points): 28 s on 16 vCPUs (AMD EPYC).", "r²SCAN single point with independent-particle optics, 2 runs (12 atoms, 252 k-points): 18 s (1 k-point for the optics, 26 empty bands) and 4.3 min (42 empty bands, k·p interpolation between the k-points) on 4 vCPUs (AMD EPYC).", "Together these used 26 vCPU-minutes."]}}